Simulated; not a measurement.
{"material": "amorphous SiO₂/largely crystalline HfO₂ with an oxide layer of 50% Ra and 50% Th", "family": "dipole layers between amorphous silica and largely crystalline hafnia", "design": {"dopant": "Ra", "codopant": "Th", "share": 50}, "added_cations_1e14_per_cm2": {"Ra": 3.63, "Th": 3.63}, "method": "Learned potentials made this structure. NEP89 quenched the two films, and PET-MAD relaxed them, and then, with every mass set to 25 u, melted the middle of the stack at 5000 K, held it at 3200 K for 4.5 ps, cooled it to 1400 K in 9 ps and then to 100 K, and relaxed it. r²SCAN in our DFT code at 500 eV (PAW, Γ point, dipole correction) then relaxed it for up to 12 steps, towards 0.12 eV/Å. Atoms tagged 0 stayed where the potentials put them, and those tagged 2 moved as one body. The undoped stacks' and crystalline oxides' values were calculated beforehand in our DFT code, with the same PAW files. A threshold shift is the vacuum step of a blank, which is the same stack with a layer of HfO₂, less this stack's.", "check_against_measurements": {"summary": "This method missed its check against measured shifts twice. At first, against the stack with no layer, only three of La, Al, Y, Mg and Sc had the right sign, where four were asked. The blank was brought in after that, and Ti, Ta, Sr and three lanthanides were tried, the last with Y standing in for them in the melt. Differences between layers were then 0.32 V off (root mean square), where 0.25 was allowed and predicting no change gives 0.44. Against the blank, ten of the 11 shifts were too negative, and two of the three measured as positive weren't reproduced. The most negative shift was about twice the largest reported for it, and for the four new elements with negative measured shifts, differences were no better than predicting none. So the check supports a large change's direction, and not its size. Most measured doses are unknown, and two values are inferred from abstracts. The other elements, and the gap, thickness and energy, are unchecked.", "properties": {"threshold shift": {"bar": "missed, with differences between layers 0.32 V off, where 0.25 was allowed and predicting no change gives 0.44, and two of three measured positive shifts not reproduced", "least_change_taken_as_resolved": "0.75 V"}}}, "limits": "There is no silicon channel, gate metal or fixed charge, and the layer was put at the interface by hand. The potentials have no explicit long-range electrostatics. PET-MAD's energies favour large dipoles more than r²SCAN's do, so it probably exaggerates differences between layers. The slab's free faces can set its gap. The melt's height is fixed by an assumed volume for each oxide, which the added thickness mostly repeats.", "zero_of_the_shifts": "The blank only adds HfO₂ to HfO₂, which should shift nothing, yet its vacuum step lies 0.26 ± 0.05 V from that of the stack with no layer, for an unknown cause. So the zero of these shifts is unsure by about that much, and those from the blank were mostly more negative than the measured ones.", "cells": 128, "threshold_shift_V": {"mean": -0.759, "standard_error": 0.076}, "added_thickness_angstrom": {"mean": 3.52, "standard_error": 0.021}, "slab_gap_r2SCAN_plus_HSE06_opening_eV": {"mean": 4.705, "standard_error": 0.048}, "energy_per_cation_from_crystalline_oxide_eV": {"mean": -0.339, "standard_error": 0.035}, "single_cells_shifts_V": [0.71, -1.39, -2.04, -0.89, 0.09, -0.65, -1.22, -1.36, -0.68, -1.57, -0.22, -1.62, 0.98, 0.52, -1.33, -1.31, -2.09, -2.12, -0.92, 0.87, -1.22, -0.47, 0.52, -1.24, 0.22, -1.97, -1.34, 0.82, -1.84, -1.48, -0.1, -2.36, -0.43, 0.7, 0.42, 0.75, -1.19, 0.45, -0.6, -1.45, -1.83, 0.48, -1.3, -0.72, -0.67, -1.02, -0.22, -1.39, -1.62, -0.8, -0.8, -0.31, -1.79, -0.73, -0.61, -1.09, -2.0, -0.76, -0.51, -0.04, -0.66, -0.49, -2.43, -0.22, -1.66, -1.45, -0.78, -1.5, -1.09, 0.28, -2.39, -2.46, -0.32, -0.61, -0.46, -0.56, -0.36, -2.32, -2.43, 0.08, -1.18, -0.02, -0.01, -0.22, -0.68, -0.34, 0.12, 1.51, -0.37, -0.98, -1.04, -1.44, -0.5, -0.84, -0.53, -1.13, -1.13, 0.13, -2.02, -1.57, -0.63, -1.11, -0.06, 0.98, -1.25, -0.59, -1.77, 0.1, -0.81, 0.15, -1.84, -1.32, -1.63, -0.38, 0.34, -0.01, -1.03, -0.69, -0.84, -1.55, -1.47, -0.83, 0.09, 0.9, -1.68, -0.45, -0.01, 0.09], "report": "Means over 128 cells, each ± its standard error. Learned potentials melted, quenched and relaxed them, and r²SCAN relaxed their middles further.\nThreshold shift from the blank: −0.76 ± 0.08 V. Single cells scatter by 0.86 V, with quartiles of −1.39, −0.74 and −0.19 V.\nThat is a dipole of −0.28 ± 0.03 D for each added cation, counted positive where the hafnia's side is positive.\nFrom the stack with no layer, the shift would be −0.49 ± 0.09 V. The check against measurements didn't settle which zero is better.\nFormal ionic charges on the same atoms, with no electronic screening, would give −1.59 ± 0.40 V from the blank.\nIn 4 of the cells, HSE06 at fixed atoms moves the shift by −0.02 ± 0.02 V. That isn't included.\nNo measured shift was compared for Ra.\nNo measured shift was compared for Th.\nRa: effective coordination number 6.2, with Ra–O bonds of 2.82 Å. Of its oxygens, 33% also bind Si and 70% Hf. Its depths have a standard deviation of 1.9 Å.\nTh: effective coordination number 5.3, with Th–O bonds of 2.31 Å. Of its oxygens, 48% also bind Si and 50% Hf. Its depths have a standard deviation of 2.3 Å.\nAgainst the stack with no layer, Si–O–Si bridges change by −2.0 ± 0.2 a cell, and oxygens on just one Si by +4.1 ± 0.3. Against the blank, whose HfO₂ itself opens about two bridges, they change by +0.1 ± 0.2 and −0.0 ± 0.4.\nThickness added to the stack with no layer: +3.52 ± 0.02 Å. The melt was held 3.37 Å taller, by an assumed 46.5 Å³ for each added cation with its oxygen, so this thickness mostly repeats an input.\nGap of the whole slab: 4.71 ± 0.05 eV, against 5.09 in the blank. It is r²SCAN's mean of 3.68 eV, plus the 1.02 eV that HSE06 adds in 4 of the cells.\nIn r²SCAN the highest filled state lies 93% on O, with 28% in the two unmelted outer layers. In r²SCAN the lowest empty state lies 50% on O, 26% on Hf, 13% on Th, 6% on Si, 6% on Ra, with 41% in the two unmelted outer layers. A state's shares are as our DFT code divides it among the atoms, and another division would give other shares.\nEnergy to take in a cation from RaO (space group 225, relaxed in r²SCAN in VASP) and ThO₂ (space group 225, relaxed in r²SCAN in VASP): −0.34 ± 0.03 eV. It includes what the fast quench leaves in the glass.\nr²SCAN's root mean square force on the melted atoms was 0.43 eV/Å before it relaxed them. The largest force left in a cell has a median of 0.11 eV/Å, and is at most 1.67.", "run_times": ["melt and quench of 2 cells with the learned potential PET-MAD, 64 runs (164 atoms): 2,146 to 8,077 s each on 4 vCPUs (AMD EPYC, Intel Xeon).", "r²SCAN relaxation in our DFT code, 128 runs (164 atoms): 296 to 2,464 s each on 16 vCPUs (AMD EPYC, Intel Xeon).", "HSE06 single point in our DFT code, 4 runs (164 atoms): 992 to 1,272 s each on 16 vCPUs (Intel Xeon)."]}